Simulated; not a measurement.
{"formula": "C2H12BI3N2", "space_group": "P2_1/m", "property": "band gap under pressure", "method": {"name": "r²SCAN+rVV10, from cells of slightly less and more volume with the shape and atoms relaxed, at 0 K", "program": "dft", "known_error": "In our tests of r²SCAN on nine mostly stiff crystals without moments, the gap's dE/d ln V was on average 1.0 eV from the measured one and its dE/dP 7 meV per GPa, though a soft crystal's error per GPa can be many times that."}, "notes": ["Its molecules, chains or layers are only weakly bound to one another, so the modulus, and any slope per GPa, is rough.", "The slopes leave out spin–orbit coupling, which can change them.", "The remaining notes are on the crystal's structure and ground state.", "With spin–orbit coupling a gap in r²SCAN+rVV10 is usually too narrow, so it needn't be nearer the real one than the gap without."], "caution": "The crystal's structure or ground state is in some doubt; see the notes after the results.", "values": {"gap_slope_with_pressure_meV_per_GPa": -138, "gap_slope_with_log_volume_eV": 1.46, "least_direct_gap_slope_with_log_volume_eV": 1.46, "hydrostatic_bulk_modulus_GPa": 10.5}, "structure": {"cell": {"a": 9.187, "b": 7.131, "c": 9.418, "beta": 119.37}, "sites": [["C", "2e", 0.1414, 0.25, 0.0004], ["C", "2e", 0.1642, 0.25, 0.4733], ["H", "2e", 0.2195, 0.25, 0.1324], ["H", "2e", 0.2515, 0.25, 0.4264], ["H", "4f", 0.0573, 0.1083, 0.6893], ["H", "4f", 0.0629, 0.1257, 0.96], ["H", "4f", 0.0862, 0.1252, 0.4327], ["H", "4f", 0.3246, 0.1347, 0.9643], ["H", "4f", 0.3358, 0.135, 0.6909], ["B", "2e", 0.1388, 0.25, 0.73], ["N", "2e", 0.2484, 0.25, 0.9227], ["N", "2e", 0.259, 0.25, 0.6544], ["I", "2e", 0.6364, 0.25, 0.3396], ["I", "2e", 0.6621, 0.25, 0.6582], ["I", "2e", 0.6943, 0.25, 0.9913]], "relaxed_in": "r²SCAN+rVV10", "starting_structure": "a measured one from the Crystallography Open Database"}, "ground_state": {"method": "r²SCAN+rVV10", "program": "dft", "energy_above_hull_meV_per_atom": 112, "band_gap_eV": 1.47, "band_gap_with_spin_orbit_eV": 1.35, "magnetic_order": "none"}, "notes_on_the_results": {"notes": ["With 2% less and more volume (steps of 0.02 in ln V), and the shape and atoms relaxed, the pressure changes by +0.22 and −0.20 GPa, which is a bulk modulus of 10.5 GPa. Each 1% of volume changes a by 0.44%, b by 0.23% and c by 0.22%, and the angles too.", "The r²SCAN+rVV10 gap changes by −27 meV when squeezed and by +31 meV when stretched, so dE/d ln V is 1.46 eV and dE/dP is −138.5 meV per GPa.", "The gap stays direct, so the least direct gap has nearly the same slope.", "The remaining notes are on the crystal's structure and ground state.", "In our tests on crystals of molecules, so narrow a gap in r²SCAN+rVV10 was typically 25 to 40% narrower than HSE06's, which may itself be too narrow."]}, "run_times": {"this_property": ["r²SCAN+rVV10 relaxation in a fixed cell, 9 runs (40 atoms, 80 k-points): from 29 s (4 steps) to 89 s (7 steps) on 16 vCPUs (Intel Xeon), summing to 8.7 min.", "r²SCAN+rVV10 single point with band energies, 3 runs (40 atoms, 24 k-points, bands at 42 k-points): 12 to 21 s each on 16 vCPUs (Intel Xeon), summing to 52 s.", "Together these used 2.6 vCPU-hours."]}}